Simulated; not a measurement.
{"formula": "PtZn2Ga8", "space_group": "C2/m", "property": "orbital make-up of the electronic states", "method": {"name": "r²SCAN, with Löwdin's projections of the states", "program": "our DFT code", "known_error": "In our tests on 61 crystals, our DFT code and VASP agreed within 0.05 eV on a centre and 1 point on a share nine times in ten, but another choice of orbitals often changes a share by 10 to 60% of itself, and typically moves a centre by 0.1 eV, or by 0.3 for an early metal's d and 0.7 for a metal's p."}, "notes": ["Our DFT code projects the states on free atoms' orbitals, made orthogonal by Löwdin's method, and our own script averages over energy, so counts and shares are approximate.", "A shell's centre is the mean energy of the middle 80% of its filled states, over all its element's atoms, and its marks are the means around their 10% and 90% points. Its count includes its share of the bonds, so a formally empty shell has one too.", "In our tests against measurement (in arXiv:1505.05245 and arXiv:2007.11150), r²SCAN put the d states of Zn and Cd 1.6 to 3.2 eV too high.", "Energies are from the Fermi level, and states are counted down to −12 eV, or −17 for Zn 3d, Ga 4s and Ga 4p. A shell may have gaps between its marks, so its centre is a mean and needn't be a level. Weight in a distant band can pull a mark far out, and the centre too.", "Densities of states are of both spins, and are converged to about 5%, except beside narrow peaks and in dips. Those at the Fermi level are averaged over about 0.1 eV, so beside a steep edge they take in its tail.", "The rest of the states lies in shells that aren't named, such as most elements' outer s, or in no orbital, as between the atoms. Most metals' empty p shells aren't projected on, so their neighbours' counts and shares take in part of that weight.", "These states are calculated without spin–orbit coupling, which would split Pt 5d."], "structure": {"cell": {"a": 10.55, "b": 8.107, "c": 4.742, "beta": 103.05}, "sites": [["Pt", "2a", 0, 0, 0], ["Zn", "4i", 0.1248, 0, 0.5543], ["Ga", "4i", 0.2484, 0, 0.138], ["Ga", "4i", 0.3729, 0, 0.7054], ["Ga", "8j", 0.0636, 0.2823, 0.7865]], "relaxed_in": "r²SCAN", "starting_structure": "a calculated one from the Alexandria database"}, "values": {"filled_shells": {"Pt 5d": {"electrons_per_atom": 9.0, "centre_eV": -4.17, "lower_mark_eV": -6.2, "upper_mark_eV": -2.2}, "Zn 3d": {"electrons_per_atom": 9.9, "centre_eV": -7.89, "lower_mark_eV": -8.3, "upper_mark_eV": -7.3}, "Ga 4s": {"electrons_per_atom": 1.2, "centre_eV": -6.19, "lower_mark_eV": -10.3, "upper_mark_eV": -1.7}, "Ga 4p": {"electrons_per_atom": 2.1, "centre_eV": -3.97, "lower_mark_eV": -8.9, "upper_mark_eV": -0.7}}, "states_at_the_fermi_level_per_eV_per_atom": 0.28, "mean_states_per_eV_per_atom_in_ranges_from_the_fermi_level": {"−1.5 to 0 eV": 0.34, "−0.3 to 0 eV": 0.32, "0 to 0.3 eV": 0.27, "0 to 1.5 eV": 0.3}, "shares_at_the_fermi_level_percent": {"Ga 4p": 68, "Ga 4s": 17, "Pt 5d": 6, "Zn 3d": 1, "the rest": 9}, "states_at_the_fermi_level_per_eV_per_atom_of_its_element": {"Pt 5d": 0.18, "Zn 3d": 0.008, "Ga 4s": 0.065, "Ga 4p": 0.26}}, "ground_state": {"method": "r²SCAN", "program": "our DFT code", "energy_above_hull_meV_per_atom": 93, "magnetic_order": "none"}, "notes_on_the_results": {"notes": ["Within 1.5 eV of the Fermi level the density of states, per eV and atom and averaged over about 0.1 eV, is highest (0.45) at −1.40 eV. Within 1.5 eV of the Fermi level it is lowest (0.26) at +0.10 eV."]}, "run_times": {"this_property": ["Our DFT code, r²SCAN single point with density of states (11 atoms, 288 k-points, 1,694-point k-mesh for the density of states): 32 s on 16 vCPUs (AMD EPYC)."]}}